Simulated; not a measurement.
{"formula": "Ba3SrZn2W2O12", "space_group": "R3m", "property": "refractive index and optical absorption", "method": {"name": "r²SCAN by independent particles, moved to HSE06's gap, without excitons, local fields, phonons or spin–orbit coupling", "program": "dft", "known_error": "In our tests on 54 crystals with direct gaps over 1.2 eV, it missed the refractive index measured below the gap by 3% on average, while Abbe numbers were about a quarter too high, and absorption near the edge was often only half the measured."}, "notes": ["If p, d or f levels of W form a band edge, spin–orbit coupling mixes them, which can brighten a weak or forbidden transition, though not one that parity forbids.", "The onsets share the error of HSE06's gap. In our tests on 35 oxides of early transition metals to which it gave over 4 eV, HSE06's gap was always wider than the measured one, mostly an edge of absorption, by 1.0 eV on average.", "Coordinates of k are in the reciprocal axes of the conventional cell.", "The remaining notes are on the crystal's structure and ground state.", "In a wide-gap oxide of Ti, V, Nb, Ta, Mo or W, the gap in r²SCAN is typically 0 to 15% below the measured edge of absorption, by our tests."], "caution": "Some of these results are doubtful; see the notes after them.", "structure": {"cell": {"a": 5.716, "c": 27.984}, "sites": [["Ba", "3a", 0, 0, 0], ["Ba", "3a", 0, 0, 0.2499], ["Ba", "3a", 0, 0, 0.4997], ["Sr", "3a", 0, 0, 0.7498], ["Zn", "3a", 0, 0, 0.1246], ["Zn", "3a", 0, 0, 0.6251], ["W", "3a", 0, 0, 0.3756], ["W", "3a", 0, 0, 0.8739], ["O", "9b", 0.1576, 0.8424, 0.8339], ["O", "9b", 0.1599, 0.8401, 0.3362], ["O", "9b", 0.1745, 0.8255, 0.0816], ["O", "9b", 0.1748, 0.8252, 0.5806]], "relaxed_in": "r²SCAN", "starting_structure": "a calculated one from the Materials Project"}, "values": {"refractive_index_at_long_wavelengths": 2.11, "electronic_permittivity": 4.47, "refractive_index_at_589_nm": 2.17, "birefringence_at_long_wavelengths": 0.001, "birefringence_at_589_nm": 0.001, "abbe_number": 29, "onset_of_direct_absorption_at_1_per_μm_eV": 4.83, "onset_above_band_gap_eV": 0.32, "onset_of_direct_absorption_at_10_per_μm_eV": 4.94, "direct_absorption_at_589_nm_per_μm": 0, "efficiency_of_an_ideal_solar_cell_0.5_μm_thick_by_direct_absorption_percent": 0.0}, "ground_state": {"method": "r²SCAN", "program": "dft", "energy_above_hull_meV_per_atom": 6, "magnetic_order": "none"}, "notes_on_the_results": {"notes": ["Every transition is moved up by 1.14 eV, which makes the least direct gap 4.55 eV, as in HSE06. The band gap in HSE06 is 4.51 eV, and without phonons nothing is absorbed between the two.", "The transition across r²SCAN's least direct gap, at the zone-boundary point k = (0, 0.5, 1), is forbidden or nearly so: its Kane energy 2|p|²/m is under 0.01 eV. The first transition at that point whose mean Kane energy is 1 eV or more lies 0.95 eV higher.", "The polarisations' onsets lie close together: their spread, from where one reaches 1 per μm to where all do, is 0.03 eV.", "Up to 12 eV, the mean ε₂, smoothed, has 5 peaks, of which the lowest in energy and the most prominent are 3.5 at 5.2 eV, 7.8 at 6.1 eV, 7.5 at 6.5 eV and 5.2 at 10.7 eV.", "Spin–orbit coupling, which is left out, narrows the band gap by 0.07 eV, and may move the onsets by as much."]}, "run_times": {"this_property": ["HSE06 single point with band energies (20 atoms, 25 k-points, bands at 5 k-points): 40 s on 16 vCPUs (AMD EPYC).", "r²SCAN single point with independent-particle optics, 2 runs (20 atoms, 64 k-points): 25 s (1 k-point for the optics, 62 empty bands) and 28 min (88 empty bands) on 4 vCPUs (AMD EPYC).", "Together these used 2.0 vCPU-hours."]}}